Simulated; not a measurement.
{"formula": "K7O2I2Br", "space_group": "I4/mmm", "property": "orbital make-up of the electronic states", "method": {"name": "r²SCAN+rVV10, with Löwdin's projections of the states", "program": "our DFT code", "known_error": "In our tests on 61 crystals, our DFT code and VASP agreed within 0.05 eV on a centre and 1 point on a share nine times in ten, but another choice of orbitals often changes a share by 10 to 60% of itself, and typically moves a centre by 0.1 eV, or by 0.3 for an early metal's d and 0.7 for a metal's p."}, "notes": ["Our DFT code projects the states on free atoms' orbitals, made orthogonal by Löwdin's method, and our own script averages over energy, so counts and shares are approximate.", "A shell's centre is the mean energy of the middle 80% of its filled states, over all its element's atoms, and its marks are the means around their 10% and 90% points. Its count includes its share of the bonds, so a formally empty shell has one too.", "What a shell has below the lowest energy that is counted, as in the 2s bands of N, O and F, is left out, so its count can be short.", "Energies are from the valence-band top, and states are counted down to −12 eV, or −17 for K 3p. A shell may have gaps between its marks, so its centre is a mean and needn't be a level. Weight in a distant band can pull a mark far out, and the centre too.", "The shares of the highest filled and the lowest empty state are means over any states that are degenerate with them. Those within 0.3 eV can differ, since a flatter band nearby can outweigh that state.", "These states are calculated without spin–orbit coupling, which would split Br 4p and I 5p.", "The remaining notes are on the crystal's structure and ground state.", "The gap in r²SCAN+rVV10 is typically 20 to 30% too narrow, by our tests."], "caution": "Some of these results are doubtful; see the notes after them.", "structure": {"cell": {"a": 5.188, "c": 27.531}, "sites": [["K", "2a", 0, 0, 0], ["K", "4e", 0, 0, 0.1866], ["K", "8g", 0, 0.5, 0.0914], ["O", "4e", 0, 0, 0.0941], ["I", "4e", 0, 0, 0.3157], ["Br", "2b", 0, 0, 0.5]], "relaxed_in": "r²SCAN+rVV10", "starting_structure": "a calculated one from the Alexandria database"}, "values": {"filled_shells": {"K 3p": {"electrons_per_atom": 6.0, "centre_eV": -14.09, "lower_mark_eV": -14.6, "upper_mark_eV": -13.4}, "O 2p": {"electrons_per_atom": 5.4, "centre_eV": -0.47, "lower_mark_eV": -0.8, "upper_mark_eV": -0.1}, "I 5p": {"electrons_per_atom": 5.7, "centre_eV": -3.46, "lower_mark_eV": -3.8, "upper_mark_eV": -3.3}, "Br 4p": {"electrons_per_atom": 5.7, "centre_eV": -4.2, "lower_mark_eV": -4.3, "upper_mark_eV": -4.1}}, "shares_within_0.3_eV_of_the_valence_band_top_percent": {"O 2p": 92, "the rest": 7}, "shares_within_0.3_eV_of_the_conduction_band_bottom_percent": {"O 2p": 2, "I 5p": 1, "Br 4p": 1, "the rest": 97}, "shares_of_the_highest_filled_state_percent": {"O 2p": 94, "the rest": 5}, "shares_of_the_lowest_empty_state_percent": {"the rest": 100}}, "ground_state": {"method": "r²SCAN+rVV10", "program": "our DFT code", "energy_above_hull_meV_per_atom": 5, "magnetic_order": "none"}, "notes_on_the_results": {"notes": ["The highest energy at which K 3p holds most of the states is −12.94 eV, and the next band begins 8.50 eV above that.", "The rest of the states lies in shells that aren't named, such as most elements' outer s, or in no orbital, as between the atoms. At the conduction-band bottom it is so large that the named shells are a poor description. Most metals' empty p shells aren't projected on, so their neighbours' counts and shares take in part of that weight."]}, "run_times": {"this_property": ["Our DFT code, r²SCAN+rVV10 single point with density of states (12 atoms, 5×5×5 k-mesh, 11×11×11 k-mesh for the density of states): 19 s on 16 vCPUs (AMD EPYC)."]}}